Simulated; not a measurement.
{"formula": "SrMgCdBr6", "space_group": "P-31c", "property": "spin–orbit splittings at the band edges", "method": {"name": "r²SCAN with spin–orbit coupling", "program": "dft", "known_error": "In our tests on 11 semiconductors with no atom heavier than tellurium, r²SCAN's split-off energies were typically 5% under the measured ones (in Carrier and Wei, arXiv:cond-mat/0403409), while its gaps are usually too narrow, and its spin splittings have had only one test against measurement (Sakano et al., arXiv:1205.3005)."}, "notes": ["The bands, and so the gap, were made self-consistent with spin–orbit coupling, with no atom moved.", "The crystal has an inversion, which with time reversal keeps every level twofold, so no band's spins are split.", "The remaining notes are on the crystal's structure and ground state.", "The gap of a halide in r²SCAN+rVV10 is typically 25 to 35% too narrow, by our tests."], "structure": {"cell": {"a": 6.965, "c": 13.101}, "sites": [["Sr", "2b", 0, 0, 0], ["Mg", "2c", "1/3", "2/3", 0.25], ["Cd", "2d", "2/3", "1/3", 0.25], ["Br", "12i", 0.0105, 0.3652, 0.1319]], "relaxed_in": "r²SCAN+rVV10", "starting_structure": "a calculated one from the Alexandria database"}, "values": {"r²SCAN_gap_without_the_coupling_eV": 4.12, "r²SCAN_gap_with_the_coupling_eV": 3.99, "valence_top_at": "Γ", "conduction_bottom_at": "Γ", "valence_spin_splitting_meV": 0, "valence_spin_splitting_coefficient_α_eV_Å": 0, "conduction_spin_splitting_meV": 0, "conduction_spin_splitting_coefficient_α_eV_Å": 0}, "ground_state": {"method": "r²SCAN+rVV10", "program": "dft", "energy_above_hull_meV_per_atom": 38, "magnetic_order": "none"}, "notes_on_the_results": {"notes": ["Without the coupling, neither edge is a threefold level that lies clear of the other bands, so no split-off energy is given."]}, "run_times": {"this_property": ["r²SCAN single point, 2 runs (18 atoms): 23 s (75 k-points) and 56 s (32 k-points) on 4 vCPUs (Intel Xeon).", "r²SCAN single point with band energies, 2 runs (18 atoms, 32 k-points): 12 s (bands at 25 k-points) and 15 s (bands at 27 k-points) on 16 vCPUs (Intel Xeon).", "r²SCAN single point with band energies (18 atoms, 32 k-points, bands at 12 k-points): 27 s on 4 vCPUs (Intel Xeon).", "r²SCAN+SOC single point with band energies (18 atoms, 32 k-points, with a search for the band edges over many further k-points): 32 s on 16 vCPUs (Intel Xeon).", "Together these used 23 vCPU-minutes."]}}